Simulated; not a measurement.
{"series": "Ions by the loss of X from P(OH)X2, in the gas", "what_changes": "the ligand X", "about": "These values are gathered from the members' own records, and the series may have further members that aren't given here. A pair of members is compared in the methods that have both. The methods disagree on it if two put it in opposite orders, each by more than any stated margin, and it's otherwise too close to tell if one is within that margin. Signs are counted likewise. A percentage is null where the mean size is within the margin. Agreement between methods doesn't show that they're right.", "quantities": [{"quantity": "the threshold at 0 K of dissociative attachment, with the electron on what is lost, in eV", "methods_and_checks": ["A threshold is the least energy that an electron has to bring for the parts at rest, with no barrier or resonance calculated, and a negative one means that the step gives out energy. Single points in PySCF, in a triple-zeta basis with diffuse functions (quadruple zeta for CCSD(T)), on ωB97X-D3(BJ) structures, with a shared spin–orbit shift and, unless the value is vertical, zero-point energy. A member may never have been made. Each ion has the lowest form that any start reached. Other isomers weren't searched for, and may lie lower. Thresholds of attachment aren't checked against measurements."], "members": [{"member": "e⁻ + PH2(OH) → PH(OH) + H⁻ (X = H)", "ωB97M-V": 2.49, "PBE0-D3(BJ)": 2.52, "r²SCAN-D4": 2.42, "B2GP-PLYP-D3(BJ)": 2.64, "CCSD(T)": 2.53}, {"member": "e⁻ + P(NEtMe)2(OH) → P(NEtMe)(OH) + NEtMe⁻ (X = NEtMe, ethylmethylamido)", "ωB97M-V": 2.51, "PBE0-D3(BJ)": 2.4, "r²SCAN-D4": 2.21, "B2GP-PLYP-D3(BJ)": 2.44}, {"member": "e⁻ + P(NEt2)2(OH) → P(NEt2)(OH) + NEt2⁻ (X = NEt2, diethylamido)", "ωB97M-V": 2.4, "PBE0-D3(BJ)": 2.27, "r²SCAN-D4": 2.1, "B2GP-PLYP-D3(BJ)": 2.33}, {"member": "e⁻ + P(OH)(OiPr)2 → P(OH)(OiPr) + OiPr⁻ (X = OiPr, isopropoxo)", "ωB97M-V": 2.35, "PBE0-D3(BJ)": 2.21, "r²SCAN-D4": 2.1, "B2GP-PLYP-D3(BJ)": 2.26}], "agreement": {"margin": 0.05, "all methods": {"on_each_member's_sign": {"agree": 4, "disagree": 0}, "on_each_pair's_order": {"agree": 4, "disagree": 0, "too_close_to_tell": 2}}, "PBE0-D3(BJ) against ωB97M-V": {"on_each_member's_sign": {"agree": 4, "disagree": 0}, "on_each_pair's_order": {"agree": 4, "disagree": 0, "too_close_to_tell": 2}, "mean_difference": -0.0875, "mean_absolute_difference_as_percent_of_the_mean_size": 4.2, "mean_absolute_difference_in_changes_between_members_as_percent_of_their_mean_size": 93.0}, "r²SCAN-D4 against ωB97M-V": {"on_each_member's_sign": {"agree": 4, "disagree": 0}, "on_each_pair's_order": {"agree": 4, "disagree": 0, "too_close_to_tell": 2}, "mean_difference": -0.23, "mean_absolute_difference_as_percent_of_the_mean_size": 9.4, "mean_absolute_difference_in_changes_between_members_as_percent_of_their_mean_size": 129.8}, "B2GP-PLYP-D3(BJ) against ωB97M-V": {"on_each_member's_sign": {"agree": 4, "disagree": 0}, "on_each_pair's_order": {"agree": 4, "disagree": 0, "too_close_to_tell": 2}, "mean_difference": -0.02, "mean_absolute_difference_as_percent_of_the_mean_size": 3.9, "mean_absolute_difference_in_changes_between_members_as_percent_of_their_mean_size": 126.3}}}, {"quantity": "the threshold at 0 K of dissociative ionisation, in eV", "methods_and_checks": ["A threshold is the least energy that an electron has to bring for the parts at rest, with no barrier or resonance calculated, and a negative one means that the step gives out energy. Single points in PySCF, in a triple-zeta basis with diffuse functions (quadruple zeta for CCSD(T)), on ωB97X-D3(BJ) structures, with a shared spin–orbit shift and, unless the value is vertical, zero-point energy. A member may never have been made. Each ion has the lowest form that any start reached. Other isomers weren't searched for, and may lie lower. The check that follows covers only the members that are marked as within it. On 16 measured thresholds of dissociative ionisation (of halomethanes, three hydrides and three carbonyls), ωB97M-V is off by a mean of 0.25 eV (2.1%), which passes the limit of 3% that was set beforehand, as do its trends."], "members": [{"member": "e⁻ + PH2(OH) → PH(OH)⁺ + H + 2 e⁻ (X = H)", "ωB97M-V": 11.45, "PBE0-D3(BJ)": 11.57, "r²SCAN-D4": 11.64, "B2GP-PLYP-D3(BJ)": 11.46, "CCSD(T)": 11.54}, {"member": "e⁻ + P(NEtMe)2(OH) → P(NEtMe)(OH)⁺ + NEtMe + 2 e⁻ (X = NEtMe, ethylmethylamido)", "ωB97M-V": 8.84, "PBE0-D3(BJ)": 8.82, "r²SCAN-D4": 8.62, "B2GP-PLYP-D3(BJ)": 8.8}, {"member": "e⁻ + P(NEt2)2(OH) → P(NEt2)(OH)⁺ + NEt2 + 2 e⁻ (X = NEt2, diethylamido)", "ωB97M-V": 8.76, "PBE0-D3(BJ)": 8.72, "r²SCAN-D4": 8.53, "B2GP-PLYP-D3(BJ)": 8.71}, {"member": "e⁻ + P(OH)(OiPr)2 → P(OH)(OiPr)⁺ + OiPr + 2 e⁻ (X = OiPr, isopropoxo)", "ωB97M-V": 10.44, "PBE0-D3(BJ)": 10.42, "r²SCAN-D4": 10.32, "B2GP-PLYP-D3(BJ)": 10.47}], "agreement": {"margin": 0.05, "all methods": {"on_each_member's_sign": {"agree": 4, "disagree": 0}, "on_each_pair's_order": {"agree": 6, "disagree": 0}}, "PBE0-D3(BJ) against ωB97M-V": {"on_each_member's_sign": {"agree": 4, "disagree": 0}, "on_each_pair's_order": {"agree": 6, "disagree": 0}, "mean_difference": 0.01, "mean_absolute_difference_as_percent_of_the_mean_size": 0.5, "mean_absolute_difference_in_changes_between_members_as_percent_of_their_mean_size": 5.0}, "r²SCAN-D4 against ωB97M-V": {"on_each_member's_sign": {"agree": 4, "disagree": 0}, "on_each_pair's_order": {"agree": 6, "disagree": 0}, "mean_difference": -0.095, "mean_absolute_difference_as_percent_of_the_mean_size": 1.9, "mean_absolute_difference_in_changes_between_members_as_percent_of_their_mean_size": 14.1}, "B2GP-PLYP-D3(BJ) against ωB97M-V": {"on_each_member's_sign": {"agree": 4, "disagree": 0}, "on_each_pair's_order": {"agree": 6, "disagree": 0}, "mean_difference": -0.0125, "mean_absolute_difference_as_percent_of_the_mean_size": 0.3, "mean_absolute_difference_in_changes_between_members_as_percent_of_their_mean_size": 3.0}}}, {"quantity": "the threshold at 0 K of dissociative attachment, with the electron on what remains, in eV", "methods_and_checks": ["A threshold is the least energy that an electron has to bring for the parts at rest, with no barrier or resonance calculated, and a negative one means that the step gives out energy. Single points in PySCF, in a triple-zeta basis with diffuse functions (quadruple zeta for CCSD(T)), on ωB97X-D3(BJ) structures, with a shared spin–orbit shift and, unless the value is vertical, zero-point energy. A member may never have been made. Each ion has the lowest form that any start reached. Other isomers weren't searched for, and may lie lower. Thresholds of attachment aren't checked against measurements."], "members": [{"member": "e⁻ + PH2(OH) → PH(OH)⁻ + H (X = H)", "ωB97M-V": 2.52, "PBE0-D3(BJ)": 2.48, "r²SCAN-D4": 2.51, "B2GP-PLYP-D3(BJ)": 2.53, "CCSD(T)": 2.51}, {"member": "e⁻ + P(NEtMe)2(OH) → P(NEtMe)(OH)⁻ + NEtMe (X = NEtMe, ethylmethylamido)", "ωB97M-V": 2.51, "PBE0-D3(BJ)": 2.45, "r²SCAN-D4": 2.29, "B2GP-PLYP-D3(BJ)": 2.54}, {"member": "e⁻ + P(NEt2)2(OH) → P(NEt2)(OH)⁻ + NEt2 (X = NEt2, diethylamido)", "ωB97M-V": 2.49, "PBE0-D3(BJ)": 2.41, "r²SCAN-D4": 2.26, "B2GP-PLYP-D3(BJ)": 2.53}, {"member": "e⁻ + P(OH)(OiPr)2 → P(OH)(OiPr)⁻ (as loosely held pieces) + OiPr (X = OiPr, isopropoxo)", "note": "P(OH)(OiPr)⁻ has 1 stretched or broken P–O bond (3.84 Å), 1 stretched or broken O–H bond (1.70 Å) and 1 new O–H contact at a bonding distance (0.99 Å). Without the long bonds, its pieces are PO (Hirshfeld charge -0.78) and C3H8O (Hirshfeld charge -0.22). So this value isn't comparable with an intact ion's. The methods disagree on the spin of P(OH)(OiPr)⁻: the singlet is lower in ωB97M-V, by up to 0.03 eV. The relaxed P(OH)(OiPr)⁻ is taken as the triplet in every method.", "ωB97M-V": 3.57, "PBE0-D3(BJ)": 3.24, "r²SCAN-D4": 3.07, "B2GP-PLYP-D3(BJ)": 3.43}], "agreement": {"margin": 0.05, "all methods": {"on_each_member's_sign": {"agree": 4, "disagree": 0}, "on_each_pair's_order": {"agree": 3, "disagree": 0, "too_close_to_tell": 3}}, "PBE0-D3(BJ) against ωB97M-V": {"on_each_member's_sign": {"agree": 4, "disagree": 0}, "on_each_pair's_order": {"agree": 3, "disagree": 0, "too_close_to_tell": 3}, "mean_difference": -0.127, "mean_absolute_difference_as_percent_of_the_mean_size": 4.6, "mean_absolute_difference_in_changes_between_members_as_percent_of_their_mean_size": 27.4}, "r²SCAN-D4 against ωB97M-V": {"on_each_member's_sign": {"agree": 4, "disagree": 0}, "on_each_pair's_order": {"agree": 3, "disagree": 0, "too_close_to_tell": 3}, "mean_difference": -0.24, "mean_absolute_difference_as_percent_of_the_mean_size": 8.7, "mean_absolute_difference_in_changes_between_members_as_percent_of_their_mean_size": 45.5}, "B2GP-PLYP-D3(BJ) against ωB97M-V": {"on_each_member's_sign": {"agree": 4, "disagree": 0}, "on_each_pair's_order": {"agree": 3, "disagree": 0, "too_close_to_tell": 3}, "mean_difference": -0.015, "mean_absolute_difference_as_percent_of_the_mean_size": 2.0, "mean_absolute_difference_in_changes_between_members_as_percent_of_their_mean_size": 17.2}}}]}